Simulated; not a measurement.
{"formula": "La3Ga3Al2", "space_group": "Cmcm", "property": "orbital make-up of the electronic states", "method": {"name": "r²SCAN, with Löwdin's projections of the states", "program": "our DFT code", "known_error": "In our tests on 61 crystals, our DFT code and VASP agreed within 0.05 eV on a centre and 1 point on a share nine times in ten, but another choice of orbitals often changes a share by 10 to 60% of itself, and typically moves a centre by 0.1 eV, or by 0.3 for an early metal's d and 0.7 for a metal's p."}, "notes": ["Our DFT code projects the states on free atoms' orbitals, made orthogonal by Löwdin's method, and our own script averages over energy, so counts and shares are approximate.", "A shell's centre is the mean energy of the middle 80% of its filled states, over all its element's atoms, and its marks are the means around their 10% and 90% points. Its count includes its share of the bonds, so a formally empty shell has one too.", "Energies are from the Fermi level, and states are counted down to −12 eV, or −17 for La 5d, Ga 4s, Ga 4p and Al 3p. A shell may have gaps between its marks, so its centre is a mean and needn't be a level. Weight in a distant band can pull a mark far out, and the centre too.", "Densities of states are of both spins, and are converged to about 5%, except beside narrow peaks and in dips. Those at the Fermi level are averaged over about 0.1 eV, so beside a steep edge they take in its tail.", "The rest of the states lies in shells that aren't named, such as most elements' outer s, or in no orbital, as between the atoms. Most metals' empty p shells aren't projected on, so their neighbours' counts and shares take in part of that weight.", "The d shell of La is wide enough to take in part of the neighbours' states, so its weight in the filled states and at the Fermi level can be too high.", "The f shell of La is empty in the free atom, so its count is mixed in from other states, and its weight in the filled states and at the Fermi level depends much on the projection."], "caution": "The crystal's structure or ground state is in some doubt; see the notes after the results.", "structure": {"cell": {"a": 4.352, "b": 11.707, "c": 16.085}, "sites": [["La", "4c", 0, 0.0456, 0.25], ["La", "8f", 0, 0.3508, 0.0942], ["Ga", "4c", 0, 0.7729, 0.25], ["Ga", "8f", 0, 0.0758, 0.0526], ["Al", "8f", 0, 0.357, 0.6171]], "relaxed_in": "r²SCAN", "starting_structure": "a calculated one from the Alexandria database"}, "values": {"filled_shells": {"La 5d": {"electrons_per_atom": 2.1, "centre_eV": -1.58, "lower_mark_eV": -5.8, "upper_mark_eV": -0.2}, "La 4f": {"electrons_per_atom": 0.1, "centre_eV": -1.31, "lower_mark_eV": -4.3, "upper_mark_eV": -0.2}, "Ga 4s": {"electrons_per_atom": 1.1, "centre_eV": -6.43, "lower_mark_eV": -8.1, "upper_mark_eV": -3.1}, "Ga 4p": {"electrons_per_atom": 2.3, "centre_eV": -1.99, "lower_mark_eV": -5.5, "upper_mark_eV": -0.5}, "Al 3p": {"electrons_per_atom": 2.1, "centre_eV": -2.24, "lower_mark_eV": -6.6, "upper_mark_eV": -0.5}}, "states_at_the_fermi_level_per_eV_per_atom": 0.59, "mean_states_per_eV_per_atom_in_ranges_from_the_fermi_level": {"−1.5 to 0 eV": 0.8, "−0.3 to 0 eV": 0.59, "0 to 0.3 eV": 0.59, "0 to 1.5 eV": 0.55}, "shares_at_the_fermi_level_percent": {"La 5d": 59, "Ga 4p": 19, "Al 3p": 12, "La 4f": 4, "Ga 4s": 1, "the rest": 5}, "states_at_the_fermi_level_per_eV_per_atom_of_its_element": {"La 5d": 0.92, "La 4f": 0.064, "Ga 4s": 0.016, "Ga 4p": 0.29, "Al 3p": 0.28}}, "ground_state": {"method": "r²SCAN", "program": "our DFT code", "energy_above_hull_meV_per_atom": 46, "magnetic_order": "none"}, "notes_on_the_results": {"notes": ["Within 1.5 eV of the Fermi level the density of states, per eV and atom and averaged over about 0.1 eV, is highest (1.05) at −0.75 eV. It stays above half of that from −2.08 to +0.68 eV, which reaches beyond those 1.5 eV. Within 1.5 eV of the Fermi level it is lowest (0.29) at +0.90 eV.", "The remaining notes are on the crystal's structure and ground state.", "Another structure of this formula, one from Alexandria in space group Cmcm too but with its atoms arranged differently, lies 5 meV per atom below the crystal."]}, "run_times": {"this_property": ["Our DFT code, r²SCAN single point with density of states (16 atoms, 243 k-points, 1,024-point k-mesh for the density of states): 1.9 min on 16 vCPUs (Intel Xeon)."]}}